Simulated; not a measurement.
{"formula": "Cs6Au2OCl2", "space_group": "C2/m", "property": "Mössbauer parameters", "of": {"nucleus": "197Au"}, "method": {"name": "r²SCAN+rVV10", "program": "dft", "known_error": "Those of linear gold(I) were 11 to 38% too small, and those of square-planar gold(III) up to 1.9 mm/s off, most of all where the measured one is near zero."}, "notes": ["Spin–orbit coupling is left out, which can move the gradients at and beside Au. In our tests it moved some heavy elements' by next to nothing, and Bi's in Bi₂Se₃ by over half.", "The line was fitted to shifts from −1.47 to +2.45 mm/s, so one outside that range may be further off.", "The remaining notes are on the crystal's structure and ground state.", "In our tests on compounds of Rh, Ir, Pd, Pt or Au with oxygen or a halogen, the gap in r²SCAN+rVV10 was typically 30 to 50% narrower than HSE06's, which may itself be too wide."], "values": {"sites": {"Au": {"isomer_shift_mm_per_s": null, "quadrupole_splitting_mm_per_s": -0.28, "Vzz_1e21_V_per_m2": -2.5, "asymmetry": 0.64, "Vzz_axis": "at 57° to its shortest bond (to Cs)"}}}, "structure": {"cell": {"a": 8.492, "b": 13.739, "c": 8.532, "beta": 108.47}, "sites": [["Cs", "4i", 0.1982, 0, 0.2877], ["Cs", "8j", 0.2135, 0.1483, 0.71], ["Au", "4g", 0, 0.188, 0], ["O", "2c", 0, 0, 0.5], ["Cl", "4h", 0, 0.3402, 0.5]], "relaxed_in": "r²SCAN+rVV10", "starting_structure": "a calculated one from the Alexandria database"}, "ground_state": {"method": "r²SCAN+rVV10", "program": "dft", "energy_above_hull_meV_per_atom": 87, "magnetic_order": "none"}, "notes_on_the_results": {"notes": ["The parameters are for atoms at rest. Velocities are for the γ ray of 77.3 keV. The splitting has the sign of eQVzz, for the ground level's tabulated quadrupole moment Q of +547 mb (Stone, IAEA, INDC(NDS)-0833, 2021).", "At Au the isomer shift comes out as +8.62 mm/s.", "By Löwdin's projections in the DFT code, Au's d orbitals hold 9.83 electrons, and dxy + dx²−y² − (dxz + dyz)/2 − dz² is −0.01, with z along the axis of Vzz. These counts move charge from anions to cations, so they compare only between sites with like neighbours, and to about 0.03 electron. A positive imbalance makes Vzz more positive, but uneven p orbitals, which aren't counted, often outweigh it.", "The isomer shift is against a source in Pt, from the density at the nucleus by a straight line that is fitted to the measured shifts of 12 sites. It misses those by nearly a fifth of their range, so the shift isn't given as a value."]}, "run_times": {"this_property": ["r²SCAN+rVV10 single point with electric field gradients (11 atoms, 84 k-points): 41 s on 4 vCPUs (Intel Xeon).", "r²SCAN+rVV10 single point (11 atoms, 84 k-points): 18 s on 16 vCPUs (Intel Xeon).", "Together these used 7.5 vCPU-minutes."]}}